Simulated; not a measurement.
{"formula": "ScCo2B2C", "space_group": "I4/mmm", "property": "Bader charges", "method": {"name": "r²SCAN, with Bader's analysis of the density", "program": "our DFT code", "known_error": "In our tests on over 100 crystals, our DFT code's and VASP's mean charges of an element differed by 0.01 e in the median, and by about 0.3 e at most, in perchlorates, where our DFT code's match a calculation with all the electrons."}, "notes": ["A Bader charge is not an oxidation state: in a salt it's usually smaller, and in an alloy it also counts how the atoms share the space.", "Our own script averages the atoms' charges, and gives any maximum of the density on a bond between two like atoms of a non-metal or metalloid to those atoms.", "Electrons between the atoms, as in an electride, count as an atom's unless the density has a maximum there.", "The remaining notes are on the crystal's structure and ground state.", "r²SCAN puts the magnetic metals Cr, Fe and Co too low in energy beside many of their compounds, so one that has been made can seem unstable, most of all where that element is among its competing phases.", "r²SCAN can give a metal moments that are too large, or that the real one lacks, and can choose the wrong order."], "values": {"mean_charges_e": {"Sc": 1.78, "Co": -0.04, "B": 0.42, "C": -2.53}, "mean_basin_volumes_Å3": {"Sc": 9.8, "Co": 11.3, "B": 6.6, "C": 14.2}}, "structure": {"cell": {"a": 3.335, "c": 10.738}, "sites": [["Sc", "2a", 0, 0, 0], ["Co", "4d", 0, 0.5, 0.25], ["B", "4e", 0, 0, 0.3612], ["C", "2b", 0, 0, 0.5]], "relaxed_in": "r²SCAN", "starting_structure": "a calculated one from the Alexandria database"}, "ground_state": {"method": "r²SCAN", "program": "our DFT code", "energy_above_hull_meV_per_atom": 52, "magnetic_order": "antiferromagnetic"}, "run_times": {"this_property": ["Our DFT code, r²SCAN single point with Bader charges (12 atoms, 726 k-points, spin-polarised): 29 s on 16 vCPUs (AMD EPYC)."]}}